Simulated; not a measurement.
{"formula": "RbWF6", "space_group": "P-1", "property": "magnetic ordering temperature, exchange couplings and magnons", "method": {"name": "r²SCAN+U (U = 3 eV on W) fit to collinear orders' energies, with a classical Monte Carlo", "program": "The DFT code and UppASD 6.0.2", "known_error": "On oxides and fluorides with a U it was mostly too low, and came within a quarter of the measured ordering temperature for 7 of 9 in our first test but only 1 of 11 in a second, where it gave 0.1 to 2 times the measured one, and it was far too high for a ferromagnetic iodide."}, "notes": ["These values belong to the calculated collinear order, which may well not be the real one, and another order would have others.", "The couplings are from the energies of collinear orders, with the relaxed crystal held. 20 runs were made, in cells of up to 32 atoms. The k-meshes have 18 to 40 points.", "The model leaves out anisotropy, which can hold a collinear order against a small gain.", "The Curie–Weiss temperature is much rougher than an ordering temperature, and can have the wrong sign where couplings compete.", "A coupling's neighbours are the number of such pairs that an atom of its first site has, on average.", "With the same couplings, quantum spins S would have mean-field and Curie–Weiss temperatures (S + 1)/S times as large as these classical ones.", "With a U the couplings and magnons may still be too strong. Classical spins order too low, which can hide that in the temperature.", "The values leave out spin–orbit coupling.", "The remaining notes are on the crystal's structure and ground state.", "The gap in r²SCAN+U may be too narrow, but a U on Mo or W can also open a gap in a crystal that is really a metal.", "The magnetic orders were compared without spin–orbit coupling, which is strong on W, and can change which is lowest.", "r²SCAN+U can choose the wrong magnetic order, or give one to a crystal that really has none.", "A U can give moments to a compound with one d electron that really has none, as it does the metal SrVO₃, and VO₂, whose ions really pair.", "With a U, an order of the d orbitals can distort a crystal far more than it really does."], "caution": "Some of these results are doubtful; see the notes after them.", "values": {"curie_temperature_K": null, "mean_field_temperature_K": null, "curie_weiss_temperature_K": -0.31, "model_keeps_the_order": false, "magnon_bandwidth_meV": null, "mean_spins_with_what_they_induce_μB": {"W": 1.0}, "chief_couplings": [{"pair": "W–W", "distance_Å": 4.94, "neighbours": 2, "J_meV": -0.02}, {"pair": "W–W", "distance_Å": 5.15, "neighbours": 2, "J_meV": 0.01}, {"pair": "W–W", "distance_Å": 5.17, "neighbours": 2, "J_meV": -0.03}, {"pair": "W–W", "distance_Å": 6.76, "neighbours": 2, "J_meV": 0.0}, {"pair": "W–W", "distance_Å": 6.87, "neighbours": 2, "J_meV": 0.0}]}, "structure": {"cell": {"a": 4.941, "b": 5.145, "c": 5.175, "alpha": 96.52, "beta": 96.18, "gamma": 97.03}, "sites": [["Rb", "1a", 0, 0, 0], ["W", "1h", 0.5, 0.5, 0.5], ["F", "2i", 0.1877, 0.5821, 0.2939], ["F", "2i", 0.3023, 0.1866, 0.5811], ["F", "2i", 0.4348, 0.7099, 0.8113]], "relaxed_in": "r²SCAN+U (U = 3 eV on W)", "starting_structure": "a calculated one, made by putting other elements into a structure from the Materials Project or the Crystallography Open Database and relaxing it with the learned potential PET-OMat"}, "ground_state": {"method": "r²SCAN+U", "program": "dft", "energy_above_hull_meV_per_atom": 0, "magnetic_order": "ferromagnetic", "kind_of_order_is_decided_in_this_method": false}, "notes_on_the_results": {"notes": ["They are fitted to E = −Σ J e·e over pairs of unit vectors, so a positive J favours parallel spins. There are 7 couplings, out to 7.5 Å, which take in those of longer bonds. Of the couplings, 2 are too small to tell from none, and taken as none. The fit misses the energies by 0.00 meV per spin, where those energies span 0.12 meV per spin. One of the orders lies 0.10 meV per spin below the calculated order.", "All of one atom's couplings add up to: W −0.08 meV.", "Cooled in UppASD, the model ends in another collinear order, 0.10 meV per spin below this order. In that state the W–W pairs at 4.94 Å that are parallel in this order have a mean cosine of −1.00, and the W–W pairs at 5.17 Å that are parallel in this order have a mean cosine of −1.00.", "In a classical Monte Carlo (UppASD) the cooled state orders at 0.32 K, against 0.48 K in mean field. Since that state isn't the collinear order that was calculated, neither of its temperatures is given as a value.", "The remaining notes are on the crystal's structure and ground state.", "The crystal's relaxation began in space group R-3 with 8 atoms in the primitive cell, and didn't keep that symmetry.", "The magnetic order is undecided, since the lowest states are too close to rank with confidence.", "The gap depends on the order: in r²SCAN+U and on the same k-points, another state, with opposed spins and no net moment, has a gap that is 0.09 eV wider."]}, "run_times": {"this_property": ["r²SCAN+U single point, 18 runs (spin-polarised): from 5 s (16 atoms, 40 k-points) to 16 s (32 atoms, 24 k-points) on 16 vCPUs, summing to 2.9 min.", "r²SCAN+U single point, 2 runs (16 atoms, 36 k-points, spin-polarised): 10 to 14 s each on 4 vCPUs (AMD EPYC).", "UppASD, classical Heisenberg Monte Carlo temperature scan with the model's ground state (1 spin and 5 couplings per cell, supercells of some thousands of spins): 28 s on 16 vCPUs (AMD EPYC).", "Together these used 55 vCPU-minutes."]}}